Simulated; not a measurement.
{"formula": "Sm5Rh4", "space_group": "Pnma", "property": "relaxed structure and formation energy", "method": {"name": "r²SCAN", "program": "our DFT code", "known_error": "On compounds of trivalent lanthanides with 4f in the core in our tests, it missed measured volumes by 1.5% and five formation enthalpies by 0.1 eV per atom on average. Its competing phases and elements may have used any of our builds. Put on one zero, their energies agreed within 0.13 meV per atom in nine of ten, but about one magnetic run in fifty ended in another state."}, "notes": ["A learned potential took the relaxation's first steps, and DFT finished it. No distortion of lower symmetry was looked for, except any that an order of spins or orbitals brings, so the crystal may be unstable against one.", "The hull is built from a list of measured and predicted phases of these elements, in the same method. Most of those were relaxed by a learned potential and then loosely by DFT, which in a few left the potential's cell as it was.", "The states at the Fermi level are averaged over about 0.1 eV.", "A label such as Sm1 counts that element's sites, in the structure's order.", "Our list of phases has no other structure of this formula, so none was compared.", "Sm is calculated as trivalent, with its 4f electrons held in the core, so their moment and levels are left out. Its PAW file is pslibrary's, regenerated with an added f projector that was set by agreement with VASP."], "values": {"formation_energy_eV_per_atom": -0.751, "energy_above_hull_meV_per_atom": 0, "band_gap_eV": 0.0, "states_at_fermi_level_per_eV_per_atom": 0.42, "unenhanced_sommerfeld_coefficient_mJ_per_K2_per_mol_of_atoms": 1.0, "density_g_per_cm3": 9.34, "volume_Å3_per_atom": 22.97, "magnetic_order_without_4f_moments": "none", "dimensions_of_bonding": 3, "is_polar": false, "nearest_neighbours_Å": {"Rh–Rh": 2.68, "Sm–Rh": 2.75}, "neighbours": {"Sm1": "6 Rh at 2.75 to 3.29 Å and 8 Sm (4 at 3.43, 2 at 3.51 and 2 at 3.57 Å)", "Sm2": "7 Rh at 2.93 to 3.30 Å and 10 Sm at 3.51 to 4.07 Å", "Sm3": "6 Rh at 2.82 to 3.04 Å and 5 Sm at 3.43 to 3.76 Å", "Rh1": "1 Rh at 2.68 Å and 8 Sm at 2.85 to 3.29 Å", "Rh2": "1 Rh at 2.68 Å and 8 Sm at 2.75 to 3.30 Å", "Rh3": "8 Sm at 2.82 to 3.30 Å and 1 Rh at 2.95 Å"}, "lowest_mixture_of_other_formulas": [{"formula": "Sm3Rh2", "space_group": "R-3", "share_of_atoms": 0.556, "formation_energy_eV_per_atom": -0.708, "structure_is_from": "the Materials Project"}, {"formula": "SmRh", "space_group": "Pm-3m", "share_of_atoms": 0.444, "formation_energy_eV_per_atom": -0.766, "structure_is_from": "the Materials Project"}], "energy_above_that_mixture_meV_per_atom": -17}, "measured": ["The measured enthalpy of formation is −0.689 eV per atom, by direct synthesis calorimetry, taken here to be of the form with space group Pnma (Guo and Kleppa, Metallurgical and Materials Transactions A, 1998).", "A measured enthalpy of formation is usually for about 298 K, and from the elements in their standard states. It includes zero-point motion and the heat that the compound and its elements take up from 0 K, which a calculated formation energy leaves out.", "Measured: formation enthalpy -598.5 kJ/mol (direct synthesis calorimetry at 1273 K).", "Measured: formation enthalpy -598.5 kJ/mol, or -0.6892 eV/atom (direct synthesis calorimetry at 1273 K).", "Measured: formation enthalpy -598 kJ/mol (by direct synthesis calorimetry)."], "structure": {"cell": {"a": 7.427, "b": 14.693, "c": 7.579}, "sites": [["Sm", "4c", 0.1792, 0.25, 0.0129], ["Sm", "8d", 0.0086, 0.5924, 0.6801], ["Sm", "8d", 0.1607, 0.6221, 0.1679], ["Rh", "4c", 0.0454, 0.25, 0.599], ["Rh", "4c", 0.3064, 0.25, 0.3543], ["Rh", "8d", 0.1799, 0.039, 0.9665]], "relaxed_in": "r²SCAN", "before_relaxation": {"source": "a calculated one from the Materials Project", "space_group": "Pnma", "cell": {"a": 7.431, "b": 14.717, "c": 7.583}, "sites": [["Sm", "4c", 0.1774, 0.25, 0.013], ["Sm", "8d", 0.0099, 0.5924, 0.6801], ["Sm", "8d", 0.161, 0.622, 0.1687], ["Rh", "4c", 0.0441, 0.25, 0.5998], ["Rh", "4c", 0.3043, 0.25, 0.3542], ["Rh", "8d", 0.1795, 0.039, 0.9669]]}}, "notes_on_the_results": {"notes": ["The formation energy is relative to rhombohedral Sm (with weak antiferromagnetic 5d moments in r²SCAN; another order or stacking of that metal may lie slightly lower) and fcc Rh.", "The relaxed crystal is itself among the listed phases, one from the Materials Project, and the Materials Project or the COD lists a sample in its space group.", "Formation energies here have false steps from one lanthanide to the next. The energy above the hull mostly cancels these steps. These calculations overstate the lanthanides' contraction.", "No lower state came from starting with parallel spins.", "In r²SCAN the crystal came out without moments, but a metal with much Sm can have a lower state with weak 5d moments, as the element has. Its formation energy, and any height above the hull, would then be slightly too high."]}, "run_times": {"relaxation_and_ground_state": ["The learned potential PET-OMat, first guess at the structure, which DFT may not use (36 atoms): 7 s on 4 vCPUs (Intel Xeon).", "Our DFT code, r²SCAN single point, 5 runs (36 atoms): from 20 s (48 k-points, light settings) to 39 s (48 k-points, spin-polarised, light settings) on 16 vCPUs, summing to 2.4 min.", "Our DFT code, r²SCAN relaxation (36 atoms, 48 k-points, 5 steps): 36 s on 16 vCPUs (AMD EPYC).", "Our DFT code, r²SCAN single point with band energies (36 atoms, 64 k-points, bands at 84 k-points): 76 s on 16 vCPUs (Intel Xeon).", "Together these used 68 vCPU-minutes."]}}